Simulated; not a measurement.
{"material": "amorphous Si₀.₉P₀.₁O₁.₇₆N₀.₂ on GaN", "family": "amorphous insulators on GaN and silicon carbide", "design": {"channel": "GaN", "host": "Si", "guest": "P", "share": 0.1, "nitrogen": 0.1}, "what": "band alignment of amorphous Si₀.₉P₀.₁O₁.₇₆N₀.₂ on GaN(0001)", "method": "The line-up is the mean of 10 stacks in r²SCAN, and the insulator's edges are the median of 5 vibrating cells in dielectric-dependent PBE0. All were quenched with the learned potential PET-MAD. The channel's edges are HSE06's, with spin–orbit coupling. The code is our DFT code, but for the channel's lattice and spin–orbit shift and the permittivity, which are VASP's. The interfaces are abrupt, with no interlayer. A stack has a gap if r²SCAN gives it over 0.3 eV at its one k-point. The others are averaged in, and the barriers are unsound if they are the majority. The optical permittivity is from r²SCAN in VASP.", "check_against_measurements": {"summary": "Barriers for holes were compared with 18 photoemission values from three groups, mostly of simple oxides on GaN. A change of insulator within one group's values was 0.63 eV off, against 1.03 eV for predicting no change, but among the metal oxides alone it was hardly better than predicting no change. Barriers for electrons failed the same check (1.6 eV off, no better than no change), and oxynitrides, the interface's own dipole and the other properties are unchecked.", "properties": {"barrier for holes": {"bar": "missed, with an error in a change of 0.63 eV, where 0.5 was allowed and predicting no change gives 1.03", "least_change_taken_as_resolved": "0.65 eV"}}, "failed": {"barrier for electrons": "an error in a change of 1.63 eV, against a bar of 0.50 and 1.60 for predicting no change"}}, "known_limit": "Against 12 measured cases on GaN and SiC, ten of this method's conduction edges were within about 0.8 eV, as often high as low. MgO's was about 3 eV too low, and that of an oxide of Al and Ti 1.5 eV too high. So a change in the barrier for electrons between insulators was no better than predicting none.", "caveats": ["By our own rule, a cell is partly crystallised if its cations' strongest Bragg peak is over half a perfect crystal's. Glassy ones have 0.15 to 0.4 of it, and some lie between.", "The hybrid's gaps of these glasses can miss those of real films by about 2 eV either way. Silica's is 9.9 eV against a measured 8.9 (Afanas'ev and Stesmans, 2000), and MgO's barriers on GaN are 2.3 eV for holes and 0.1 for electrons, against a measured 1.2 and 2.8 (Supardan and colleagues, 2019)."], "against_photoemission": "This very pair wasn't compared. In the check's SiO₂ on GaN, the barrier for holes is within 0.1 eV of the median of 2 series of measurements (whose values span 1.2 eV). Nitrogen moves the valence edge, and this design may miss by another amount.", "percent_of_stacks_with_a_gap": 80.0, "channel_gap_ev": 3.154, "values": {"electron_barrier_ev": 3.658, "hole_barrier_ev": 1.68, "insulator_gap_ev": 8.492, "density_g_cm3": 2.283, "optical_permittivity": 2.258}, "standard_errors_of_sampling": {"electron_barrier_ev": 0.194, "hole_barrier_ev": 0.301, "insulator_gap_ev": 0.372, "density_g_cm3": 0.048, "optical_permittivity": 0.037}, "partly_crystallised_but_counted_with_the_rest": {"stacks": "0 of 10", "cells_of_the_glass": "0 of 5"}, "definitions": "The barrier for holes is the channel's valence edge less the insulator's, and that for electrons is the insulator's conduction edge less the channel's. By our own rule, the glass's valence edge passes over one filled level for every 20 anions, which in oxides usually puts it 0.2 to 0.7 eV under the highest, and with nitrogen can put it further. Its conduction edge passes over up to as many empty levels that are spread over fewer than ten atoms.", "run_times": ["r²SCAN and HSE06 on the channel's crystal in our DFT code (4 atoms): 11 s on 16 vCPUs (Intel Xeon).", "melt, quench and vibrations of the glass with PET-MAD, 6 runs (118 atoms): 2,451 to 3,202 s each on 4 vCPUs (AMD EPYC).", "r²SCAN relaxation of the glass in our DFT code, 5 runs (118 atoms): 135 to 715 s each on 16 vCPUs (AMD EPYC, Intel Xeon).", "levels of the glass in our DFT code, once with HSE06 and twice with dielectric-dependent PBE0, 5 runs (118 atoms): 357 to 1,189 s each on 16 vCPUs (AMD EPYC, Intel Xeon).", "r²SCAN relaxation of the glass in our DFT code, with no result: 418 s on 16 vCPUs (Intel Xeon).", "melt and quench of the insulator on the channel with PET-MAD, 10 runs (298 atoms): 1,027 to 4,419 s each on 16 vCPUs (AMD EPYC, Intel Xeon).", "r²SCAN relaxation of the stack in our DFT code, 10 runs (388 atoms): 448 to 1,323 s each on 16 vCPUs (AMD EPYC, Intel Xeon)."]}